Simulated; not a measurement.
{"formula": "Ca2Au15Sb2", "space_group": "R-3m", "property": "Mössbauer parameters", "of": {"nucleus": "197Au"}, "method": {"name": "r²SCAN", "program": "dft", "known_error": "Those of linear gold(I) were 11 to 38% too small, and those of square-planar gold(III) up to 1.9 mm/s off, most of all where the measured one is near zero."}, "notes": ["Spin–orbit coupling is left out, which can move the gradients at and beside Au and Sb. In our tests it moved some heavy elements' by next to nothing, and Bi's in Bi₂Se₃ by over half."], "structure": {"cell": {"a": 9.809, "c": 13.915}, "sites": [["Ca", "6c", 0, 0, 0.3592], ["Au", "9d", 0.5, 0, 0.5], ["Au", "18f", 0.345, 0, 0], ["Au", "18h", 0.1617, 0.8383, 0.5051], ["Sb", "6c", 0, 0, 0.105]], "relaxed_in": "r²SCAN", "starting_structure": "a calculated one from the Alexandria database"}, "values": {"sites": {"Au1": {"isomer_shift_mm_per_s": null, "quadrupole_splitting_mm_per_s": -1.77, "Vzz_1e21_V_per_m2": -16.3, "asymmetry": 0.39, "Vzz_axis": "at right angles to c"}, "Au2": {"isomer_shift_mm_per_s": null, "quadrupole_splitting_mm_per_s": -2.53, "Vzz_1e21_V_per_m2": -23.0, "asymmetry": 0.47, "Vzz_axis": "at 31° to its shortest bond (to Au)"}, "Au3": {"isomer_shift_mm_per_s": null, "quadrupole_splitting_mm_per_s": -2.1, "Vzz_1e21_V_per_m2": -18.4, "asymmetry": 0.69, "Vzz_axis": "at right angles to c"}}}, "ground_state": {"method": "r²SCAN", "program": "dft", "energy_above_hull_meV_per_atom": 40, "magnetic_order": "none"}, "notes_on_the_results": {"notes": ["The parameters are for atoms at rest. Velocities are for the γ ray of 77.3 keV. The splitting has the sign of eQVzz, for the ground level's tabulated quadrupole moment Q of +547 mb (Stone, IAEA, INDC(NDS)-0833, 2021). A site's number counts its element's sites in the structure's order.", "At Au1 the isomer shift comes out as −0.16 mm/s.", "At Au2 the isomer shift comes out as +1.24 mm/s.", "At Au3 the isomer shift comes out as +0.60 mm/s.", "By Löwdin's projections in the DFT code, Au1's d orbitals hold 9.73 electrons, and dxy + dx²−y² − (dxz + dyz)/2 − dz² is −0.01, with z along the axis of Vzz; Au2's d orbitals hold 9.77 electrons, and dxy + dx²−y² − (dxz + dyz)/2 − dz² is +0.04, with z along the axis of Vzz; Au3's d orbitals hold 9.72 electrons, and dxy + dx²−y² − (dxz + dyz)/2 − dz² is +0.01, with z along the axis of Vzz. These counts move charge from anions to cations, so they compare only between sites with like neighbours, and to about 0.03 electron. A positive imbalance makes Vzz more positive, but uneven p orbitals, which aren't counted, often outweigh it.", "The isomer shift is against a source in Pt, from the density at the nucleus by a straight line that is fitted to the measured shifts of 12 sites. It misses those by nearly a fifth of their range, so the shift isn't given as a value."]}, "run_times": {"this_property": ["r²SCAN single point with electric field gradients (19 atoms, 9×9×9 k-mesh): 27 s on 16 vCPUs (Intel Xeon).", "r²SCAN single point with electric field gradients on a coarser k-mesh as a check (19 atoms, 256 k-points): 2.7 min on 4 vCPUs (Intel Xeon).", "r²SCAN single point (19 atoms, 256 k-points): 36 s on 16 vCPUs (Intel Xeon).", "Together these used 27 vCPU-minutes."]}}